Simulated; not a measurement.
{"formula": "Po2Se", "space_group": "P6_3mc", "property": "spin–orbit splittings at the band edges", "method": {"name": "r²SCAN with spin–orbit coupling", "program": "dft", "known_error": "In our tests on 11 semiconductors with no atom heavier than tellurium, r²SCAN's split-off energies were typically 5% under the measured ones (in Carrier and Wei, arXiv:cond-mat/0403409), while its gaps are usually too narrow, and its spin splittings have had only one test against measurement (Sakano et al., arXiv:1205.3005)."}, "notes": ["The bands, and so the gap, were made self-consistent with spin–orbit coupling, with no atom moved.", "The remaining notes are on the crystal's structure and ground state.", "Nearly all the compounds of Po from which the hull is built are copies of like elements' compounds, so a missing competing phase is likelier than usual.", "Without spin–orbit coupling, the gap in r²SCAN+rVV10 of a compound of Pb, Bi or Po can be far wider than the real one, as it is in PbTe and Bi₂Te₃.", "With spin–orbit coupling a gap in r²SCAN+rVV10 is usually too narrow, so it needn't be nearer the real one than the gap without."], "structure": {"cell": {"a": 4.234, "c": 12.676}, "sites": [["Po", "2a", 0, 0, 0], ["Po", "2b", "1/3", "2/3", 0.1566], ["Se", "2b", "1/3", "2/3", 0.7861]], "relaxed_in": "r²SCAN+rVV10", "starting_structure": "a guess, made by putting other elements into another crystal's structure, with its cell estimated from like compounds, by learned potentials and a fit to DFT's volumes"}, "values": {"r²SCAN_gap_without_the_coupling_eV": 0.61, "r²SCAN_gap_with_the_coupling_eV": 0.0}, "ground_state": {"method": "r²SCAN+rVV10", "program": "dft", "energy_above_hull_meV_per_atom": 0, "magnetic_order": "none"}, "notes_on_the_results": {"notes": ["With the coupling any gap is under 0.05 eV in this functional, so there are no band edges to tell of.", "The remaining notes are on the crystal's structure and ground state.", "Spin–orbit coupling takes the ground state's density of states at the Fermi level from 0.00 to 0.19 per eV per atom."]}, "run_times": {"this_property": ["r²SCAN single point, 2 runs (6 atoms): 8 s (243 k-points) and 11 s (54 k-points) on 4 vCPUs.", "r²SCAN single point with band energies, 5 runs (6 atoms, 192 k-points): from 13 s (bands at 18 k-points) to 26 s (bands at 88 k-points) on 4 vCPUs (AMD EPYC), summing to 84 s.", "r²SCAN+SOC single point with band energies (6 atoms, 147 k-points, with a search for the band edges over many further k-points): 2.0 min on 16 vCPUs (AMD EPYC).", "Together these used 39 vCPU-minutes."]}}